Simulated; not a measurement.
{"what": "One F atom of 25 eV hits Si(100)-(2×1), with one Br on each dimer atom, along the normal, as an ion from a plasma would", "aimed_at": "a point 0.1 Å from the highest Si atom", "series": "Other records change one of the energy, the projectile, the angle, the aim and the surface.", "method": "Born–Oppenheimer dynamics on r²SCAN forces from plane-wave PAW DFT in VASP, at a cutoff of 400 eV, with the PAW files Si_GW, H_GW, Br_GW and F_GW_new, the Γ point, Gaussian smearing of 0.08 eV and no dipole correction. Our script moved the atoms by velocity Verlet, with a varying time step. The slab was relaxed in r²SCAN, to forces of 0.04 eV/Å, and starts at rest, with no thermal or zero-point motion. The F arrives as a neutral atom with 25 eV far from the surface, and stands for an ion that has been neutralised on its way in. It starts spin-polarised, and the total spin is free to change. The atoms at the slab's back are on weak springs, with friction and a mass of at least 16 daltons, so that they take up the shock as a deep solid would. Atoms over 6.1 Å to the side of the first contact have a weaker friction, which takes up what would have spread sideways, unless the projectile has touched them or they're off their sites. Spin-polarised states are tried as atoms come loose. They're also tried every 70 steps while a bond is broken. From 208 fs on, up to 32 more trials come every four steps while a recoil of B, C, N, O, S, Se, Mo or W that has been torn from its bonds has no moment, or has come back with a high spin (when a lower one is tried), and up to 20 of them every ten steps while a bond is broken and there's no spin. A torn recoil counts as loose. If a trial's state is lower, and the atom or group that gains the moment is loose, that gets the difference back as motion, having been pulled back by too high a state. Otherwise the difference is lost. Whatever comes clear of the slab is taken out of the cell, and its energy is corrected for the rest of its way by calculating it and the slab apart. The run ends 60 fs after the last atom had 1 eV or was on its way out, or at a limit of time or steps. It goes on for up to 510 fs after the hardest collision while a halogen, or a projectile heavier than He, is driven in and most of the energy is potential, since it may then rebound. If a bond has changed, an atom other than H is over 2 Å from its place, or the slab has gained or lost an atom, it's then relaxed with its back held, which is a sudden quench.", "surface": "The slab was cut from the bulk crystal, with 7 atomic layers and an H-capped back. The lowest 2 layers and their H are held. For this impact it was repeated sideways, to 2 times the area and thickened by 2.7 Å of its crystal. The cell is Si₁₄₄Br₁₆H₃₂, over 236 Å², and 13.7 Å thick. Here only 64 atoms count as its back, and the rest are free.", "known_errors": "This is one trajectory, and no yield or mean. The first collision changes smoothly with the aim and the energy, but what leaves and what damage stays can change wholly with a shift of a few tenths of an Å, as a real surface's vibrations would bring. The surface is undamaged, where one under a plasma is soon disordered. The electrons stay in their ground state, so an ion's neutralisation energy and any heating of the electrons are left out. Along the part of its path that lies no more than 1 Å outside the slab, Lindhard and Scharff's formula puts the projectile's loss to them at 1.9 eV (8% of its energy), which is only a rough guide for so slow an atom. The usual cells' sizes and frictions were tested with the learned potential NEP89 and a ZBL repulsion, on 780 impacts of Ar at 25 to 75 eV on 13 surfaces, against cells of about 800 to 1,500 atoms, which for the amorphous ones were wider but no deeper. The projectile's fate was the same in 97%, and the energy that it kept differed by a mean 0.4% of the impact's. Where either cell lost an atom off its top, both lost as many in about 70%. The counts of broken bonds differed by 28% of their mean. This sort of impact hasn't been checked against measurements.", "doubts": ["Some of these results are doubtful; see the notes after them."], "depths": "Depths count down from the host's top, which is the highest atom of its own elements in the slab at rest, outside any loose molecule, and are negative above that. Bonds are judged by distance.", "first_atoms_near_the_line_of_flight_in_r²SCAN": [{"atom": "Br", "depth_Å": -2.1, "off_the_line_by_Å": 0.77, "bonded_to": "1 Si", "its_shortest_bond_Å": 2.22, "Bader_charge_e": -0.65}, {"atom": "Si", "depth_Å": 0.01, "off_the_line_by_Å": 0.1, "bonded_to": "3 Si and 1 Br", "its_shortest_bond_Å": 2.22, "Bader_charge_e": 0.57}, {"atom": "Si", "depth_Å": 1.21, "off_the_line_by_Å": 1.95, "bonded_to": "4 Si", "its_shortest_bond_Å": 2.35}, {"atom": "Si", "depth_Å": 4.02, "off_the_line_by_Å": 1.17, "bonded_to": "4 Si", "its_shortest_bond_Å": 2.33}], "outcome_in_r²SCAN": "The F stays, and once relaxed lies 1.4 Å above the host's top, bonded to 1 Si (1.61 Å). Knocked off the top: Br. Once relaxed, the slab's remaining atoms are within 0.2 Å of their places, and no bond between them is broken or new.", "the_trajectory_in_r²SCAN": {"fs": 701, "steps": 311, "the_projectile's_greatest_depth_Å": 0.21, "its_closest_approaches_Å": {"Br": 1.23, "Si": 1.44}, "what_came_clear": [{"what": "Br", "through": "the top", "clear_after_fs": 448, "from_depths_Å": [-2.1], "kinetic_energy_far_away_eV": 1.03, "degrees_from_the_normal": 51, "cost_of_the_rest_of_its_way_when_taken_out_eV": 0.19}], "greatest_kinetic_energy_of_one_of_the_slab's_atoms_eV": {"Si": {"in_the_trajectory": 2.02, "from_a_head-on_collision_of_two_free_atoms": 24.07}, "Br": {"in_the_trajectory": 8.69, "from_a_head-on_collision_of_two_free_atoms": 15.52}}, "where_the_energy_is_at_the_end_eV": {"the_motion_of_all_that_left": 1.03, "the_motion_of_all_that_stayed": 8.12, "potential_energy": 4.64, "taken_up_by_friction": 11.37, "lost_by_the_total's_error": -0.15}, "some_steps": {"columns": ["fs", "the projectile's depth, Å", "its kinetic energy, eV", "its nearest atom, Å", "the slab's kinetic energy, eV", "the potential energy, eV"], "rows": [[0.6, -5.41, 25.45, "Br 3.40", 0.0, -0.45], [4.5, -4.78, 25.53, "Br 2.79", 0.0, -0.54], [8.4, -4.15, 25.7, "Br 2.20", 0.0, -0.68], [12.3, -3.52, 24.05, "Br 1.63", 0.01, 0.93], [16.8, -2.92, 11.67, "Br 1.23", 1.57, 11.85], [17.7, -2.85, 11.13, "Br 1.24", 2.65, 11.3], [22.9, -2.58, 17.39, "Br 1.79", 6.96, 0.63], [27.6, -2.39, 17.13, "Br 1.83", 7.4, 0.46], [71.4, -1.62, 3.04, "Br 1.54", 12.6, 9.36], [223.3, -0.51, 0.78, "Si 1.53", 9.1, 13.02], [483.6, -0.82, 0.15, "Si 1.87", 8.23, 8.89], [701.4, -1.71, 0.22, "Si 1.73", 7.9, 4.64]]}}, "the_hardest_collision": {"about": "The step with the greatest force on the projectile, before anything had left. Its potential energy counts from the slab at rest and the projectile far away, and is a single point in each method on r²SCAN's structures. ", "fs": 16.8, "depth_Å": -2.92, "nearest_atom": "Br", "distance_Å": 1.23, "r²SCAN_force_eV_per_Å": 60.6, "the_projectile's_kinetic_energy_eV": 11.67, "potential_energy_eV": {"r²SCAN": 11.85, "r²SCAN+rVV10": 11.77, "PBEsol": 11.02, "RPBE": 12.26}, "the_methods'_spread": "1.24 eV, which is 5% of the impact's energy"}, "afterwards": {"about": "The slab was relaxed in r²SCAN to forces of 0.04 eV/Å, which can leave a few tenths of an eV of strain. The lasting energy is that of this slab, and of each atom or group that was taken out, relaxed and at rest, over the untouched slab's and the free projectile's. The other methods' are single points on r²SCAN's structures. One k-point couples the damage to its periodic images, so each method's value includes +0.04 eV, by which a shifted 2×2 mesh changes r²SCAN's on the same structures.", "lasting_energy_eV (negative is downhill)": {"r²SCAN": -2.2, "r²SCAN+rVV10": -2.1, "PBEsol": -2.35, "RPBE": -2.28}, "methods_on_its_sign": "they agree", "starting_places_with_no_like_atom_within_1_Å": "1 Br", "the_projectile's_place": "2.20 3.11 1.42"}, "starting_structure": {"about": "36 atoms at and beneath the first contact, relaxed in r²SCAN. All places are in Cartesian Å, with x and y from the aim, and z from the host's top. The line of flight crosses x = y = 0 at z = -0.01.", "cell": [[10.872, 10.872, 0.0], [-10.872, 10.872, 0.0], [0.0, 0.0, 27.7]], "r²SCAN_gap_on_these_k-points_eV": 1.2, "atoms": ["Br -0.61 0.48 2.10", "Br 2.13 -2.26 2.10", "Br 2.12 3.19 2.10", "Br -3.32 -2.24 2.10", "Br -3.31 3.18 2.10", "Br 4.85 0.46 2.10", "Br -0.59 -4.98 2.10", "Si -0.09 -0.03 -0.01", "Si 1.61 -1.74 0.00", "Si 2.62 2.68 -0.01", "Si -2.81 -2.75 -0.01", "Si 4.33 0.98 0.00", "Si -1.10 -4.46 0.00", "Si -3.82 3.69 0.00", "Si 3.41 -0.82 -1.20", "Si 0.69 -3.54 -1.20", "Si -2.02 4.61 -1.20", "Si -4.74 1.90 -1.20", "Si 0.83 1.76 -1.21", "Si -1.89 -0.96 -1.21", "Si 3.55 4.48 -1.21", "Si -4.61 -3.67 -1.21", "Si -0.60 3.19 -2.45", "Si -3.32 0.47 -2.45", "Si 4.84 -2.25 -2.45", "Si 2.12 -4.96 -2.45", "Si 2.12 0.47 -2.69", "Si -0.59 -2.25 -2.69", "Si -1.96 1.83 -3.84", "Si 0.76 4.55 -3.84", "Si -4.67 -0.89 -3.84", "Si 3.48 1.83 -4.02", "Si -1.95 -3.61 -4.02", "Si 0.76 -0.89 -4.02", "Si -0.62 0.49 -5.29", "Si 2.15 -2.28 -5.29"]}, "notes_on_the_results": {"doubts": ["The run reached its limit of time at 701 fs, while an atom was still fast or loose or might rebound, so more might yet have happened."]}, "run_times": ["r²SCAN relaxation in VASP (192 atoms): 1,240 s on 32 vCPUs (AMD EPYC).", "single points of a free atom or molecule in VASP, in several spin states (r²SCAN), 2 runs (1 atoms): 69 to 80 s each on 16 vCPUs (AMD EPYC).", "a leg of a r²SCAN trajectory in VASP, 20 runs (193 atoms): 6,601 to 14,379 s each on 32 vCPUs (AMD EPYC, Intel Xeon).", "single points in VASP (r²SCAN, r²SCAN+rVV10, PBEsol, RPBE), 3 runs (192 to 193 atoms): 452 to 563 s each on 32 vCPUs (AMD EPYC).", "single points of a free atom or molecule in VASP, in several spin states (r²SCAN, r²SCAN+rVV10, PBEsol, RPBE), 2 runs (1 atoms): 70 to 267 s each on 16 vCPUs (AMD EPYC).", "r²SCAN relaxation in VASP, after an impact (192 atoms): 2,290 s on 32 vCPUs (AMD EPYC).", "single point in VASP (r²SCAN), 2 runs (192 atoms): 621 to 844 s each on 32 vCPUs (AMD EPYC).", "r²SCAN single point in VASP, with Bader's charges by critic2 (192 atoms): 284 s on 32 vCPUs (AMD EPYC)."]}